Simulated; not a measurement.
{"formula": "LiBaB9O15", "space_group": "R-3c", "property": "relaxed structure and ground state", "method": {"name": "rev-vdW-DF2", "program": "VASP 6.6.1", "in_general": "The crystal is relaxed with density functional theory in VASP, a plane-wave PAW code, using rev-vdW-DF2, a nonlocal van der Waals functional, with spin. DFT starts from a learned potential's guess (PET-MAD or PET-OMat) where that lies near the starting structure, and from the starting structure too where the guess goes far. A few collinear magnetic orders are tried wherever a moment survives, and the relaxation keeps the starting symmetry unless such an order lowers it. All this is at 0 K, for perfectly ordered crystals, without zero-point energy, spin–orbit coupling or a Hubbard U. VASP gives the energies, forces and stresses, and our own optimiser moves the atoms and the cell, with the stress corrected for the finite cutoff."}, "values": {"volume_Å3_per_atom": 11.55, "density_g_per_cm3": 2.66, "formation_energy_eV_per_atom": -2.635, "band_gap_eV": 5.45, "least_direct_gap_eV": 5.45, "magnetic_order": "none"}, "structure": {"cell": {"a": 11.019, "c": 17.139}, "sites": [["Li", "6a", 0, 0, 0.25], ["Ba", "6b", 0, 0, 0], ["B", "18e", 0.431, 0, 0.25], ["B", "36f", 0.0645, 0.2681, 0.1884], ["O", "18e", 0.172, 0, 0.25], ["O", "36f", 0.0152, 0.2685, 0.973], ["O", "36f", 0.1072, 0.5518, 0.7931]], "relaxed_in": "rev-vdW-DF2", "starting_structure": "a measured one from the Crystallography Open Database", "before_relaxation": {"space_group": "R-3c", "cell": {"a": 10.964, "c": 17.033}, "sites": [["Li", "6a", 0, 0, 0.25], ["Ba", "6b", 0, 0, 0], ["B", "18e", 0.4306, 0, 0.25], ["B", "36f", 0.0646, 0.268, 0.1887], ["O", "18e", 0.1716, 0, 0.25], ["O", "36f", 0.016, 0.2688, 0.9725], ["O", "36f", 0.1067, 0.5514, 0.7933]]}}, "measured": ["The calculation began from the structure of COD 4336051 (Wu et al., Inorganic Chemistry, 2013, doi:10.1021/ic4015465)."], "notes_on_the_results": {"notes": ["Relaxed LiBaB₉O₁₅: space group R-3c, 52 atoms in the primitive cell, 11.55 Å³ per atom, 2.66 g/cm³", "Neighbours: Li has 3 O at 1.90 Å [LiO₃ trigonal plane]. Ba has 12 O (6 at 2.92 and 6 at 3.06 Å). B1 has 4 O (2 at 1.47 and 2 at 1.48 Å). B2 has 3 O (2 at 1.36 and 1 at 1.41 Å). O1 has 2 B at 1.41 Å (120° apart) and 1 Li at 1.90 Å. O2 and O3 have 2 B at 1.36 to 1.48 Å (118 to 122° apart) and 1 Ba at 2.92 to 3.06 Å.", "Formation energy: −2.635 eV per atom, from bcc Li (space group Im-3m), bcc Ba (space group Im-3m), α-rhombohedral B (space group R-3m) and O₂ molecules.", "Magnetism: no moments survive from a start with parallel spins.", "Band gap (rev-vdW-DF2): 5.45 eV, direct, at Γ."]}, "run_times": {"this_calculation": ["The learned potential PET-MAD, first guess at the structure, which DFT may not use (52 atoms): 15 s on 4 vCPUs (AMD EPYC).", "VASP, rev-vdW-DF2 single point, 2 runs (52 atoms): 3.7 min (3×3×3 k-mesh, spin-polarised, light settings) and 4.0 min (50 k-points) on 32 vCPUs.", "The learned potential PET-OMat, finite-difference Hessian to precondition DFT's relaxation (52 atoms): 11 s on 4 vCPUs (AMD EPYC).", "VASP, rev-vdW-DF2 relaxation (52 atoms, 3×3×3 k-mesh, 3 steps): 4.6 min on 32 vCPUs (AMD EPYC).", "VASP, rev-vdW-DF2 single point with band energies (52 atoms, 3×3×3 k-mesh, bands at 30 k-points): 8.3 min on 32 vCPUs (Intel Xeon).", "Together these used 11 vCPU-hours."]}}